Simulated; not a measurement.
{"formula": "Ti2Pt3Zn2", "space_group": "R-3m", "property": "relaxed structure and formation energy", "method": {"name": "r²SCAN", "program": "our DFT code", "known_error": "On alloys and other crystals with few anions or none in our tests, it missed measured formation enthalpies by 0.05 eV per atom and volumes by 1.5% on average. Its competing phases and elements may have used any of our builds. Put on one zero, their energies agreed within 0.13 meV per atom in nine of ten, but about one magnetic run in fifty ended in another state."}, "notes": ["A learned potential took the relaxation's first steps, and DFT finished it. No distortion of lower symmetry was looked for, except any that an order of spins or orbitals brings, so the crystal may be unstable against one.", "The values with spin–orbit coupling rest on a further run, with no atom moved. All the others leave it out. In our tests on six compounds, our DFT code and VASP differed by 0.01 eV per atom on average in the coupling's effect on the formation energy.", "The hull is built from a list of measured and predicted phases of these elements, in the same method. Most of those were relaxed by a learned potential and then loosely by DFT, which in a few left the potential's cell as it was.", "In our tests the cohesive energies of 22 transition metals missed by 0.4 eV per atom on average, and a compound carries its elements' errors in proportion.", "The states at the Fermi level are averaged over about 0.1 eV.", "A label such as Pt1 counts that element's sites, in the structure's order.", "The formation energy is relative to ω-Ti (lower in r²SCAN than its usual form), fcc Pt and hcp Zn.", "Our list of phases has no other structure of this formula, so none was compared."], "values": {"formation_energy_eV_per_atom": -0.767, "energy_above_hull_meV_per_atom": 88, "cohesive_energy_eV_per_atom": 4.96, "band_gap_eV": 0.0, "states_at_fermi_level_per_eV_per_atom": 0.49, "unenhanced_sommerfeld_coefficient_mJ_per_K2_per_mol_of_atoms": 1.16, "density_g_per_cm3": 11.96, "volume_Å3_per_atom": 16.1, "magnetic_order": "none", "formation_energy_with_spin_orbit_eV_per_atom": -0.755, "band_gap_with_spin_orbit_eV": 0.0, "states_at_fermi_level_with_spin_orbit_per_eV_per_atom": 0.49, "dimensions_of_bonding": 3, "is_polar": false, "nearest_neighbours_Å": {"Pt–Zn": 2.54, "Ti–Pt": 2.58}, "neighbours": {"Ti": "7 Pt (3 at 2.58, 1 at 2.62 and 3 at 2.78 Å), 3 Zn at 2.96 Å and 3 Ti at 3.38 Å", "Pt1": "2 Zn at 2.62 Å, 6 Ti at 2.78 Å and 6 Pt at 2.96 Å", "Pt2": "4 Zn (1 at 2.54 and 3 at 2.78 Å), 4 Ti (3 at 2.58 and 1 at 2.62 Å) and 3 Pt at 2.96 Å", "Zn": "5 Pt (1 at 2.54, 1 at 2.62 and 3 at 2.78 Å), 3 Zn at 2.93 Å and 3 Ti at 2.96 Å"}, "lowest_mixture_of_other_formulas": [{"formula": "TiPt2Zn", "space_group": "I4/mmm", "share_of_atoms": 0.571, "formation_energy_eV_per_atom": -0.906, "structure_is_from": "our own calculations"}, {"formula": "TiPtZn", "space_group": "Cmcm", "share_of_atoms": 0.429, "formation_energy_eV_per_atom": -0.786, "structure_is_by_analogy": true}], "energy_above_that_mixture_meV_per_atom": 88}, "structure": {"cell": {"a": 4.419, "c": 19.995}, "sites": [["Ti", "6c", 0, 0, 0.3888], ["Pt", "3a", 0, 0, 0], ["Pt", "6c", 0, 0, 0.2579], ["Zn", "6c", 0, 0, 0.1308]], "relaxed_in": "r²SCAN", "before_relaxation": {"source": "a calculated one from the Alexandria database", "space_group": "R-3m", "cell": {"a": 4.449, "c": 20.181}, "sites": [["Ti", "6c", 0, 0, 0.3889], ["Pt", "3a", 0, 0, 0], ["Pt", "6c", 0, 0, 0.2584], ["Zn", "6c", 0, 0, 0.131]]}}, "notes_on_the_results": {"notes": ["No lower state came from starting with parallel or opposed spins."]}, "run_times": {"relaxation_and_ground_state": ["The learned potential PET-MAD, first guess at the structure, which DFT may not use (7 atoms): 12 s on 4 vCPUs (AMD EPYC).", "Our DFT code, r²SCAN single point, 10 runs: from 5 s (7 atoms, 320 k-points, light settings) to 27 s (14 atoms, 169 k-points, spin-polarised, light settings) on 4 vCPUs, summing to 2.2 min.", "Our DFT code, r²SCAN single point, 2 runs (14 atoms, 160 k-points, spin-polarised, light settings): 10 to 16 s each on 16 vCPUs (AMD EPYC).", "Our DFT code, r²SCAN relaxation (7 atoms, 392 k-points, 5 steps): 11 s on 4 vCPUs (AMD EPYC).", "Our DFT code, r²SCAN single point with band energies (7 atoms, 392 k-points, bands at 213 k-points): 19 s on 4 vCPUs (Intel Xeon).", "Our DFT code, r²SCAN single point with density of states (7 atoms, 196 k-points, 1,568-point k-mesh for the density of states): 9 s on 4 vCPUs (AMD EPYC).", "Our DFT code, r²SCAN+SOC single point with density of states (7 atoms, 196 k-points, 1,568-point k-mesh for the density of states): 17 s on 16 vCPUs (AMD EPYC).", "Together these used 24 vCPU-minutes."]}}